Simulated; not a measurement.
{"formula": "Cs3Ba2CeO6", "space_group": "C2/m", "property": "Bader charges", "method": {"name": "r²SCAN, with Bader's analysis of the density", "program": "our DFT code", "known_error": "In our tests on over 100 crystals, our DFT code's and VASP's mean charges of an element differed by 0.01 e in the median, and by about 0.3 e at most, in perchlorates, where our DFT code's match a calculation with all the electrons."}, "notes": ["A Bader charge is not an oxidation state: in a salt it's usually smaller, and in an alloy it also counts how the atoms share the space.", "Our own script averages the atoms' charges, and gives any maximum of the density on a bond between two like atoms of a non-metal or metalloid to those atoms.", "Electrons between the atoms, as in an electride, count as an atom's unless the density has a maximum there.", "The remaining notes are on the crystal's structure and ground state.", "r²SCAN leaves the 4f electron of trivalent Ce at the Fermi level, which can make an insulator a metal. A partly filled 4f shell has several states in r²SCAN, and a calculation can end in one that is up to 0.1 eV per atom above the lowest.", "Without a U, r²SCAN can turn an insulating oxide or halide with moments into a metal.", "r²SCAN can give a metal moments that are too large, or that the real one lacks, and can choose the wrong order."], "caution": "The crystal's structure or ground state is in some doubt; see the notes after the results.", "structure": {"cell": {"a": 6.738, "b": 11.575, "c": 7.198, "beta": 108.5}, "sites": [["Cs", "2a", 0, 0, 0], ["Cs", "4g", 0, 0.3336, 0], ["Ba", "4h", 0, 0.1657, 0.5], ["Ce", "2d", 0, 0.5, 0.5], ["O", "4i", 0.2733, 0, 0.6844], ["O", "8j", 0.2018, 0.358, 0.6788]], "relaxed_in": "r²SCAN", "starting_structure": "a calculated one from the Alexandria database"}, "values": {"mean_charges_e": {"Cs": 0.8, "Ba": 1.53, "Ce": 2.27, "O": -1.29}, "mean_basin_volumes_Å3": {"Cs": 32.8, "Ba": 25.0, "Ce": 16.2, "O": 16.9}}, "ground_state": {"method": "r²SCAN", "program": "our DFT code", "energy_above_hull_meV_per_atom": 47, "magnetic_order": "ferromagnetic", "kind_of_order_is_decided_in_this_method": false}, "repeats": [{"of": "Bader's analysis", "report": ["The program critic2 divided VASP's r²SCAN density of our DFT code's structure among the atoms by Bader's method.", "Bader charges, in e, as each element's mean: Cs +0.80, Ba +1.52, Ce +2.26 and O −1.28."]}], "notes_on_the_results": {"notes": ["The remaining notes are on the crystal's structure and ground state.", "The magnetic order is undecided, since a rougher run with opposed spins, which are slight within the atomic spheres, ended near or below parallel spins and wasn't followed up.", "The ground state's Fermi level lies about 0.2 eV below a gap of about 2.5 eV, with 1 hole between them for every 12 atoms."]}, "run_times": {"this_property": ["Our DFT code, r²SCAN single point with Bader charges (12 atoms, 360 k-points, spin-polarised): 64 s on 16 vCPUs (Intel Xeon)."]}}